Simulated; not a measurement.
{"formula": "BaGe4O9", "space_group": "P321", "property": "point defect", "of": {"defect": "interstitial H"}, "method": {"name": "r²SCAN supercell at one k-point, searched from several starting structures in PBEsol, corrected for its size, and set against HSE06's band edges", "program": "VASP 6.6.1, with our DFT code for the band edges and the permittivity, and pydefect 0.10.1 for the correction", "known_error": "Hydrogen's levels were 0.07 eV from measured ones on average in eight semiconductors, though in wide gaps it came out deep where a shallow state is also seen; formation energies were 0.5 eV off for Schottky and Frenkel pairs, nearly all in halides, and a like calculation of neutral oxygen vacancies was 0.8 eV off."}, "notes": ["Charges from +1 to −1 were calculated, in a supercell of 84 atoms whose images lie 9.5 Å apart. There, at one mean-value k-point, away from Γ, VASP relaxed eleven defect structures with PBEsol, and then, with r²SCAN, the best at each charge that the defect held. A relaxation stops, often at its first step in the second functional, once it is predicted to gain under 4 meV more in the first or 8 meV in the second, and that gain is counted. One that runs out of steps may have up to 50 meV left. The size correction (after Kumagai and Oba) uses a static permittivity of 9.8 to 12.0 by axis.", "Only its likeliest places were calculated, so a lower one may have been missed. Only the nearest neighbours are listed, so longer bonds may be left out. HSE06 often makes so wide a gap too narrow, by a few tenths of an eV or, in the widest, by over 2 eV, so levels may lie further from one edge or both than is given, and one just inside the true gap may be missed. The edges' error also passes into the formation energies of charged states, and of those with a shallow or localised carrier.", "The remaining notes are on the crystal's structure and ground state.", "The gap in r²SCAN is typically 20 to 30% too narrow, by our tests."], "caution": "Some of these results are doubtful; see the notes after them.", "structure": {"cell": {"a": 11.649, "c": 4.755}, "sites": [["Ba", "3e", 0.332, 0, 0], ["Ge", "1a", 0, 0, 0], ["Ge", "2d", "1/3", "2/3", 0.1011], ["Ge", "3f", 0.821, 0, 0.5], ["Ge", "6g", 0.1498, 0.6625, 0.5916], ["O", "3f", 0.5179, 0, 0.5], ["O", "6g", 0.0636, 0.1519, 0.2352], ["O", "6g", 0.1115, 0.7868, 0.6916], ["O", "6g", 0.182, 0.5885, 0.8753], ["O", "6g", 0.2501, 0.5137, 0.3256]], "relaxed_in": "r²SCAN", "starting_structure": "a calculated one from the Materials Project"}, "values": {"host_band_gap_eV": 5.2, "stable_charges": [1, -1], "further_charges_may_be_stable": true, "transition_levels": [{"charges": "+1/-1", "above_valence_band_eV": 4.34, "below_conduction_band_eV": 0.86}], "formation_energy_with_fermi_level_at_valence_band_top_eV": {"+1": -2.42, "-1": 6.26}, "formation_energy_with_fermi_level_in_mid_gap_eV": 0.18, "growth_for_these_energies": {"favours_the_defect": "most", "chemical_potentials_from_elements_at_0_K_eV": {"H": -0.71}, "in_equilibrium_with": ["H₂ gas at 1000 K and 1 bar"]}}, "ground_state": {"method": "r²SCAN", "program": "our DFT code", "energy_above_hull_meV_per_atom": 0, "magnetic_order": "none"}, "notes_on_the_results": {"notes": ["Aligned by the mean electrostatic potential, HSE06's valence-band top lies 0.82 eV below r²SCAN's, and its conduction-band bottom 0.34 eV above r²SCAN's, whose gap is 4.04 eV with the supercell's settings. Unless it is said below, a deep level stays put while those edges move, so its depth changes by that edge's shift.", "The level (+1/−1) takes more than one electron at once, but there the charge 0 lies 0.02 eV higher with its electron self-trapped (and its self-interaction taken out), so near that a negative U isn't shown.", "At a charge of +1, it has 1 O at 1.00 Å. At a charge of −1, it has 1 Ge at 1.60 Å.", "The following capture's numbers are only for information, and aren't settled, since one of its two states is never stable. At a charge of 0 the defect can capture a hole from the valence-band top, which frees 4.36 eV. The atoms then move, by 5.7 amu^½ Å in mass-weighted distance, and give 2.34 eV to phonons, so the emission peaks at 2.02 eV. Of that relaxation, 0.39 eV is the correction for the cell's size, mostly for the ions' polarisation beyond it. The motion and its forces are only those within the cell. By the forces that set off that motion, the phonons' mean energy is 51 meV, and so the Huang–Rhys factor is 46. That makes the band 0.81 eV wide at half its height in the cold, and 0.93 eV at 300 K. The two states' parabolas cross 0.44 eV up, which is the classical barrier to capture without light. Any error in HSE06's gap passes into these energies. This capture is at the level (+1/0), 4.36 eV above the valence-band top and 0.84 eV below the conduction-band bottom. That isn't among the levels above, since the state at a charge of 0 misses being stable by 0.02 eV where it comes nearest. In that state the electron traps itself. 39% of its orbital is on one Ge, with 49% in all on four O nearby. The Ge's 5 bonds to O, of 1.75 to 2.25 Å, lengthen by between 0.04 and 0.56 Å. The Ge moves 0.29 Å relative to those neighbours.", "With the Fermi level at the valence-band top, the formation energy is 1.94 eV at a charge of 0. By these runs that charge is never stable.", "H₂ is taken as no richer than at 1000 K and 1 bar, and all else is at 0 K. Steam and hydrogen's other gaseous compounds are counted only as solids at 0 K, so in a crystal that hydrogen reduces easily the true formation energy is higher. With the Fermi level less than 2.42 eV above the valence-band top its energy is below zero, so it would form until it had pushed the Fermi level back.", "The remaining notes are on the crystal's structure and ground state.", "The crystal's relaxation began in space group P3 with 42 atoms in the primitive cell, and ended within 0.03 Å of the higher symmetry of space group P321."]}, "run_times": {"this_property": ["Our DFT code, r²SCAN single point (42 atoms, 20 k-points): 30 s on 4 vCPUs (AMD EPYC).", "Our DFT code, r²SCAN single point (42 atoms, 81 k-points): 27 s on 16 vCPUs (AMD EPYC).", "Our DFT code, HSE06 single point with band energies (42 atoms, 16 k-points, bands at 2 k-points): 5.9 min on 16 vCPUs (AMD EPYC).", "Our DFT code, r²SCAN single point with band energies (42 atoms, 45 k-points, bands at 4 k-points): 21 s on 16 vCPUs (AMD EPYC).", "Our DFT code, r²SCAN DFPT Γ-point phonons, permittivity and Born charges with their ground state (42 atoms, 20 k-points, further k-points of its own for the field's response): 5.1 min on 16 vCPUs (AMD EPYC).", "pydefect, finite-size charge corrections, 17 runs: 2 to 3 s each on 4 vCPUs (AMD EPYC), summing to 38 s.", "Its runs, timed or not, include those on the perfect crystal, and any on an element, but not those behind its hull of competing phases."]}}